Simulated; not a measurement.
{"series": "C in place of Sb at the dislocations of AlSb", "what_changes": "the dislocation", "about": "These values are gathered from the members' own records, and the series may have further members that aren't given here. A pair of members is compared in the methods that have both. The methods disagree on it if two put it in opposite orders, each by more than any stated margin, and it's otherwise too close to tell if one is within that margin. Signs are counted likewise. A percentage is null where the mean size is within the margin. Agreement between methods doesn't show that they're right.", "quantities": [{"quantity": "the binding energy at the best place found, with the Fermi level at mid-gap unless a note says otherwise, in eV (positive for attraction)", "methods_and_checks": ["Plane-wave PAW DFT, on periodic arrays of dislocations 1 to 4 nm apart. r²SCAN relaxed the structures, and the other methods are single points. This kind of calculation missed its small check against measurements. In Si, r²SCAN binds neutral O 44% and neutral B 90% more strongly than measured, and neutral Au 53% more weakly, though measurements average over sites. A weaker check of sites, mostly against images of nitride alloys, passed with 9 of 10: in eight cases in GaN, AlN and diamond (four from one experiment) r²SCAN puts the solute on the observed side of the core, as its size alone would, and in GaN it picks the dislocation that gathers more Al, but not the one that gathers more Mg. Binding energies in other hosts, and the charge levels, are unchecked."], "members": [{"member": "30° Shockley partial (Al core)", "note": "Its charge is −1 at the core and −1 in the perfect crystal. Its record lists doubts."}, {"member": "30° Shockley partial (Sb core)", "note": "Its charge is −1 at the core and −1 in the perfect crystal. Its record lists doubts.", "r²SCAN": 0.73, "HSE06": 0.75, "dielectric-dependent r²SCAN hybrid": 0.76}, {"member": "90° Shockley partial (Al core; double period)", "note": "Its charge is −1 at the core and −1 in the perfect crystal. Its record lists doubts.", "r²SCAN": 0.27, "HSE06": 0.29, "dielectric-dependent r²SCAN hybrid": 0.28}, {"member": "90° Shockley partial (Sb core; double period)", "note": "Its charge is −1 at the core and −1 in the perfect crystal. Its Fermi level is 40% of the way up the gap. Its record lists doubts.", "r²SCAN": 1.12, "HSE06": 1.15, "dielectric-dependent r²SCAN hybrid": 1.16}]}]}